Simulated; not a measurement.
{"material": "amorphous SiO₂/largely crystalline HfO₂ with an oxide layer of 75% Ti and 25% Sn", "family": "dipole layers between amorphous silica and largely crystalline hafnia", "design": {"dopant": "Sn", "codopant": "Ti", "share": 75}, "added_cations_1e14_per_cm2": {"Sn": 1.81, "Ti": 5.44}, "method": "Learned potentials made this structure. NEP89 quenched the two films, and PET-MAD relaxed them, and then, with every mass set to 25 u, melted the middle of the stack at 5000 K, held it at 3200 K for 4.5 ps, cooled it to 1400 K in 9 ps and then to 100 K, and relaxed it. r²SCAN at 500 eV (PAW, Γ point, dipole correction) then relaxed it for up to 12 steps, towards 0.12 eV/Å. Atoms tagged 0 stayed where the potentials put them, and those tagged 2 moved as one body. The undoped stacks' and crystalline oxides' values were calculated beforehand in the DFT code, with the same PAW files. A threshold shift is the vacuum step of a blank, which is the same stack with a layer of HfO₂, less this stack's.", "check_against_measurements": "This method missed its check: for six elements, differences between mean shifts were 0.32 V off, where 0.25 was allowed and predicting no change gives 0.44. That supports a large change's direction, and not its size. The other quantities are unchecked. No measured shift was compared for Sn. Measured with Ti alone, in other stacks: about +0.25 V for 1 nm of its oxide (Maeng et al., Applied Physics Letters 96, 082905, 2010).", "limits": "There is no silicon channel, gate metal or fixed charge, and the layer was put at the interface by hand. The potentials have no explicit long-range electrostatics. PET-MAD's energies favour large dipoles more than r²SCAN's do, so it probably exaggerates differences between layers. The slab's free faces can set its gap. The melt's height is fixed by an assumed volume for each oxide, which the added thickness mostly repeats.", "note": "This is one small glass. Its step scatters from glass to glass by 0.6 to 1.2 V, depending on the layer, so only the mean of many is a prediction. A state's shares are as the DFT code divides it among the atoms, and another division would give other shares.", "zero_of_the_shifts": "The blank only adds HfO₂ to HfO₂, which should shift nothing, yet its vacuum step lies 0.26 ± 0.05 V from that of the stack with no layer, for an unknown cause. So the zero of these shifts is unsure by about that much, and those from the blank were mostly more negative than the measured ones. This layer's mean shift is negative from the blank and positive from the stack with no layer, so the calculation doesn't show which way it moves a threshold.", "threshold_shift_of_all_cells_V": {"mean": -0.15, "standard_error": 0.065, "cells": 123, "mean_from_the_stack_with_no_layer": 0.126}, "r2SCAN": {"vacuum_step_hafnia_less_silica_eV": -1.27, "slab_gap_eV": 3.096, "highest_filled_state_shares": {"O": 0.95, "Si": 0.0, "Hf": 0.05, "Ti": 0.0, "Sn": 0.0}, "lowest_empty_state_shares": {"O": 0.2, "Si": 0.01, "Hf": 0.01, "Ti": 0.77, "Sn": 0.02}, "threshold_shift_V": -0.006, "largest_force_left_eV_per_angstrom": 0.079, "dopants": {"Sn": {"effective_coordination_number": 4.93, "oxygen_bond_angstrom": 2.007, "share_of_its_oxygens_on_Si": 0.4, "share_of_its_oxygens_on_Hf": 0.2}, "Ti": {"effective_coordination_number": 4.26, "oxygen_bond_angstrom": 1.861, "share_of_its_oxygens_on_Si": 0.2, "share_of_its_oxygens_on_Hf": 0.5}}, "Si_O_Si_bridges": 42, "oxygens_on_one_Si": 12, "O_O_bonds": 0}, "structure_from_the_learned_potentials": {"cell_angstrom": [10.5, 10.5, 29.0], "elements": "O O O O O O Si O Si Si Si O O O O O Si Si Si O O O O O O Si Si Si O O O Si O O O O Si O O O O Si O O O O Si Si O O Si Si O O Si O O O O O Si Si Si Si O O O Si O O O Si O O Hf O O Hf Hf Hf O O O Hf O O O O Hf O O O Hf O O Hf O O O O Hf O Hf O O Hf O O O O O O Hf Hf Hf O Hf Hf O O O Hf Hf O Hf O O O Hf O Hf O O O O O O O O Hf Hf O O Hf Ti O O Ti O O Ti O Ti O O O O O O O Sn O O O Ti Ti O Sn", "tags": "010001100100101110101101100111011110100001101111011100001100000110101010222211121121122122122121222111221222211122111111122211121211212121222211111111111111111111111111", "positions_angstrom": [[2.609, 7.785, 8.201], [7.587, 4.36, 11.054], [5.663, 5.964, 8.418], [4.306, 8.141, 6.253], [8.296, 1.01, 6.09], [3.22, 8.926, 12.205], [9.426, 10.291, 12.255], [8.242, 5.737, 7.413], [5.286, 4.387, 8.352], [2.009, 5.878, 10.875], [10.488, 8.053, 6.367], [6.395, 3.799, 7.343], [5.272, 3.994, 9.946], [2.153, 3.563, 5.633], [5.875, 2.572, 11.984], [1.197, 9.794, 9.44], [5.819, 6.194, 13.791], [8.825, 5.439, 5.927], [1.268, 8.189, 9.045], [3.838, 4.085, 7.69], [4.701, 1.115, 10.08], [4.531, 7.138, 13.462], [0.274, 1.742, 5.923], [5.618, 5.001, 12.659], [5.581, 0.022, 12.332], [6.728, 1.001, 6.42], [0.624, 3.317, 6.167], [5.598, 3.316, 16.437], [7.912, 6.6, 9.678], [9.68, 0.304, 10.759], [6.477, 1.127, 8.048], [5.698, 0.268, 9.136], [1.56, 5.193, 12.264], [6.833, 10.079, 10.069], [9.188, 8.258, 14.992], [6.797, 8.0, 7.437], [0.643, 3.705, 9.322], [1.538, 8.068, 5.849], [9.853, 0.628, 8.117], [2.889, 5.972, 6.178], [6.051, 10.086, 5.996], [4.188, 7.64, 11.97], [0.782, 2.111, 9.754], [4.785, 4.361, 5.273], [1.639, 10.39, 14.128], [1.885, 4.638, 9.814], [4.882, 1.368, 11.676], [0.181, 0.598, 9.509], [9.567, 6.902, 5.629], [9.775, 4.45, 9.789], [6.509, 9.458, 11.519], [8.69, 5.41, 10.522], [9.976, 4.324, 5.597], [4.895, 9.647, 8.318], [7.15, 6.618, 8.23], [6.222, 2.207, 5.436], [7.556, 0.347, 15.724], [1.176, 7.19, 10.32], [7.487, 4.775, 5.164], [0.604, 3.731, 7.722], [3.409, 4.463, 6.156], [5.507, 8.925, 6.999], [6.265, 3.812, 5.722], [6.053, 4.072, 11.4], [10.257, 7.518, 19.715], [0.049, 7.833, 8.019], [7.094, 3.336, 15.827], [2.859, 7.511, 6.618], [9.436, 6.14, 11.73], [9.984, 9.557, 6.018], [7.963, 9.418, 12.281], [9.77, 0.587, 6.51], [8.79, 3.571, 21.822], [1.797, 8.822, 21.829], [7.04, 10.236, 22.307], [3.54, 1.176, 23.836], [4.736, 10.012, 17.992], [8.86, 4.02, 16.3], [0.05, 0.816, 17.833], [5.292, 2.323, 23.41], [5.629, 8.122, 11.32], [7.757, 7.408, 19.062], [3.546, 8.867, 23.787], [9.137, 5.88, 19.009], [10.317, 9.028, 12.742], [1.793, 6.1, 22.019], [7.043, 6.426, 23.831], [6.506, 2.252, 19.68], [7.042, 4.985, 22.306], [1.793, 3.572, 21.825], [1.378, 2.84, 14.368], [5.295, 3.569, 21.823], [3.542, 10.235, 22.311], [0.064, 9.993, 20.259], [8.792, 8.82, 21.825], [6.301, 6.617, 17.219], [0.044, 6.426, 23.834], [5.291, 0.848, 22.022], [7.042, 1.177, 23.832], [4.414, 10.166, 14.81], [5.672, 10.469, 16.256], [2.373, 1.53, 16.668], [8.791, 2.323, 23.407], [3.544, 3.618, 23.781], [9.019, 3.782, 18.344], [1.794, 7.571, 23.411], [1.793, 0.85, 22.021], [0.042, 1.178, 23.834], [3.544, 6.424, 23.832], [9.006, 1.119, 19.022], [5.263, 1.806, 17.001], [3.721, 2.482, 19.405], [0.042, 10.237, 22.31], [3.543, 4.985, 22.306], [3.19, 0.87, 18.387], [6.955, 9.853, 20.161], [5.305, 3.832, 19.665], [1.9, 3.784, 19.628], [7.203, 4.765, 20.145], [1.232, 1.988, 19.028], [10.388, 10.313, 15.804], [5.293, 7.572, 23.407], [1.792, 2.323, 23.409], [0.042, 8.868, 23.785], [1.52, 8.631, 19.713], [0.445, 6.963, 13.927], [1.642, 9.995, 18.211], [8.792, 0.847, 22.019], [8.336, 2.757, 19.878], [5.291, 8.82, 21.823], [5.248, 8.9, 19.644], [3.451, 9.816, 20.145], [5.293, 6.097, 22.017], [0.13, 4.77, 20.166], [7.04, 8.869, 23.782], [9.32, 9.453, 17.788], [7.042, 3.62, 23.784], [2.226, 4.429, 17.695], [0.039, 3.619, 23.781], [0.042, 4.987, 22.307], [8.793, 7.572, 23.41], [8.793, 6.099, 22.02], [3.566, 4.859, 20.235], [8.785, 9.049, 19.689], [8.443, 9.381, 16.204], [2.01, 5.289, 15.337], [5.098, 7.222, 18.698], [0.305, 1.374, 14.684], [7.204, 6.938, 13.453], [3.523, 6.495, 11.04], [3.317, 10.314, 13.394], [4.408, 3.564, 15.367], [0.817, 5.179, 13.939], [3.477, 1.39, 12.462], [8.037, 5.726, 17.133], [5.519, 4.428, 17.682], [9.694, 4.627, 14.588], [5.747, 6.002, 15.396], [9.615, 1.014, 13.314], [1.599, 7.955, 16.009], [9.058, 7.409, 13.142], [2.217, 7.138, 18.576], [10.072, 2.238, 16.277], [10.458, 5.924, 17.419], [0.656, 8.774, 14.816], [1.64, 6.307, 17.105], [6.728, 8.591, 16.609], [2.549, 3.392, 15.95]]}, "structure_after_r2SCAN": {"cell_angstrom": [10.5, 10.5, 29.0], "elements": "O O O O O O Si O Si Si Si O O O O O Si Si Si O O O O O O Si Si Si O O O Si O O O O Si O O O O Si O O O O Si Si O O Si Si O O Si O O O O O Si Si Si Si O O O Si O O O Si O O Hf O O Hf Hf Hf O O O Hf O O O O Hf O O O Hf O O Hf O O O O Hf O Hf O O Hf O O O O O O Hf Hf Hf O Hf Hf O O O Hf Hf O Hf O O O Hf O Hf O O O O O O O O Hf Hf O O Hf Ti O O Ti O O Ti O Ti O O O O O O O Sn O O O Ti Ti O Sn", "tags": "010001100100101110101101100111011110100001101111011100001100000110101010222211121121122122122121222111221222211122111111122211121211212121222211111111111111111111111111", "positions_angstrom": [[2.609, 7.785, 8.201], [7.55, 4.3, 11.052], [5.663, 5.964, 8.418], [4.306, 8.141, 6.253], [8.296, 1.01, 6.09], [3.179, 8.866, 12.123], [9.381, 10.16, 12.234], [8.242, 5.737, 7.413], [5.286, 4.387, 8.352], [2.005, 5.832, 10.848], [10.488, 8.053, 6.367], [6.395, 3.799, 7.343], [5.256, 3.957, 9.926], [2.153, 3.563, 5.633], [5.823, 2.515, 11.977], [1.199, 9.771, 9.438], [5.75, 6.11, 13.756], [8.825, 5.439, 5.927], [1.268, 8.168, 9.048], [3.838, 4.085, 7.69], [4.666, 1.079, 10.085], [4.503, 7.104, 13.413], [0.274, 1.742, 5.923], [5.539, 4.938, 12.62], [5.545, -0.031, 12.325], [6.728, 1.001, 6.42], [0.624, 3.317, 6.167], [5.542, 3.153, 16.309], [7.904, 6.555, 9.684], [9.671, 0.216, 10.756], [6.477, 1.127, 8.048], [5.689, 0.27, 9.137], [1.585, 5.134, 12.241], [6.818, 10.075, 10.068], [9.124, 8.004, 14.992], [6.797, 8.0, 7.437], [0.624, 3.655, 9.318], [1.538, 8.068, 5.849], [9.853, 0.628, 8.117], [2.889, 5.972, 6.178], [6.051, 10.086, 5.996], [4.17, 7.594, 11.916], [0.764, 2.068, 9.765], [4.785, 4.361, 5.273], [1.54, 10.183, 14.143], [1.862, 4.593, 9.799], [4.828, 1.307, 11.69], [0.166, 0.557, 9.514], [9.567, 6.902, 5.629], [9.735, 4.364, 9.77], [6.471, 9.422, 11.498], [8.659, 5.329, 10.501], [9.976, 4.324, 5.597], [4.895, 9.647, 8.318], [7.15, 6.618, 8.23], [6.222, 2.207, 5.436], [7.398, 0.077, 15.618], [1.169, 7.149, 10.307], [7.487, 4.775, 5.164], [0.604, 3.731, 7.722], [3.409, 4.463, 6.156], [5.507, 8.925, 6.999], [6.265, 3.812, 5.722], [6.012, 4.008, 11.386], [10.014, 7.198, 19.628], [0.049, 7.833, 8.019], [7.005, 3.254, 15.629], [2.859, 7.511, 6.618], [9.442, 6.027, 11.709], [9.984, 9.557, 6.018], [7.911, 9.332, 12.261], [9.77, 0.587, 6.51], [8.478, 3.226, 21.765], [1.485, 8.477, 21.772], [6.728, 9.89, 22.25], [3.228, 0.831, 23.779], [4.507, 9.845, 17.958], [8.774, 3.846, 16.166], [-0.28, 0.548, 17.795], [4.98, 1.978, 23.353], [5.608, 8.08, 11.273], [7.522, 7.035, 18.955], [3.234, 8.522, 23.73], [8.963, 5.576, 18.865], [10.241, 8.875, 12.716], [1.481, 5.755, 21.962], [6.731, 6.081, 23.774], [6.225, 1.948, 19.622], [6.73, 4.64, 22.249], [1.481, 3.227, 21.768], [1.294, 2.624, 14.353], [4.983, 3.224, 21.766], [3.229, 9.89, 22.254], [-0.258, 9.677, 20.196], [8.48, 8.475, 21.768], [6.154, 6.371, 17.209], [-0.269, 6.081, 23.777], [4.978, 0.503, 21.965], [6.73, 0.832, 23.775], [4.303, 9.99, 14.753], [5.511, 10.278, 16.239], [2.33, 1.282, 16.576], [8.479, 1.978, 23.35], [3.231, 3.273, 23.724], [8.724, 3.532, 18.222], [1.482, 7.226, 23.354], [1.48, 0.505, 21.964], [-0.271, 0.833, 23.777], [3.232, 6.079, 23.775], [8.716, 0.898, 18.974], [5.32, 1.64, 16.861], [3.443, 2.177, 19.332], [-0.27, 9.892, 22.253], [3.23, 4.64, 22.248], [2.846, 0.557, 18.362], [6.677, 9.498, 20.094], [5.03, 3.514, 19.58], [1.64, 3.472, 19.57], [6.88, 4.447, 20.099], [0.982, 1.683, 18.928], [10.24, 10.09, 15.803], [4.981, 7.227, 23.35], [1.48, 1.978, 23.352], [-0.271, 8.523, 23.728], [1.236, 8.35, 19.659], [0.428, 6.825, 13.908], [1.316, 9.699, 18.147], [8.48, 0.502, 21.962], [8.039, 2.533, 19.792], [4.978, 8.475, 21.766], [4.934, 8.653, 19.574], [3.119, 9.51, 20.085], [4.981, 5.752, 21.96], [-0.171, 4.418, 20.089], [6.728, 8.524, 23.725], [9.022, 9.208, 17.762], [6.73, 3.274, 23.726], [2.068, 4.141, 17.652], [-0.273, 3.274, 23.724], [-0.27, 4.642, 22.25], [8.481, 7.227, 23.353], [8.481, 5.754, 21.962], [3.28, 4.536, 20.182], [8.495, 8.679, 19.64], [8.223, 9.101, 16.136], [1.959, 5.09, 15.311], [4.865, 7.001, 18.612], [0.234, 1.157, 14.696], [7.16, 6.822, 13.434], [3.522, 6.436, 10.99], [3.206, 10.211, 13.359], [4.311, 3.39, 15.283], [0.79, 5.042, 13.888], [3.417, 1.307, 12.47], [7.932, 5.543, 16.974], [5.408, 4.208, 17.608], [9.655, 4.479, 14.48], [5.625, 5.868, 15.345], [9.562, 0.863, 13.313], [1.498, 7.733, 16.054], [9.024, 7.262, 13.122], [2.017, 6.838, 18.595], [9.935, 2.028, 16.246], [10.338, 5.59, 17.317], [0.582, 8.578, 14.86], [1.522, 6.042, 17.08], [6.536, 8.373, 16.591], [2.479, 3.163, 15.901]]}, "run_times": ["melt and quench of 2 cells with the learned potential PET-MAD, 64 runs (168 atoms): 2,200 to 5,316 s each on 4 vCPUs (AMD EPYC, Intel Xeon).", "r²SCAN relaxation, 128 runs (168 atoms): 105 to 1,274 s each on 16 vCPUs (AMD EPYC, Intel Xeon).", "HSE06 single point, 4 runs (168 atoms): 670 to 1,073 s each on 16 vCPUs (AMD EPYC, Intel Xeon)."]}